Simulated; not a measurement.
{"series": "added X (3.7 per nm², or 2 for each (1×1) cell of the unreconstructed face), on bare 4H-SiC(11-20)", "what_changes": "the halogen X", "about": "These values are gathered from the members' own records, and the series may have further members that aren't given here. A pair of members is compared in the methods that have both. The methods disagree on it if two put it in opposite orders, each by more than any stated margin, and it's otherwise too close to tell if one is within that margin. Signs are counted likewise. A percentage is null where the mean size is within the margin. Agreement between methods doesn't show that they're right.", "quantities": [{"quantity": "the mean energy of 1/2 X₂(g) → X(surface), in eV", "methods_and_checks": ["r²SCAN+rVV10, on the lowest structures that a search on learned potentials and DFT's relaxations found. A mean or a change counts from the starting surface. RPBE, rev-vdW-DF2 and HSE06 are single points on the r²SCAN+rVV10 structures and lattice, and of those only rev-vdW-DF2 has dispersion. The cell keeps the untreated lattice, so a modified layer can be strained. Energies have no zero-point, thermal or spin–orbit terms, and none is a barrier. Against measurements, r²SCAN+rVV10 overbound atoms on metals by a mean 12% of their bonds (28% for halogens), where RPBE erred by 5%, and its shifts of levels were off by 38%. Both missed our marks. No binding energy was checked on a semiconductor."], "members": [{"member": "F", "note": "The added atoms lie on the surface, and break none of its back bonds.", "r²SCAN+rVV10": -4.77, "RPBE": -4.11, "rev-vdW-DF2": -4.39, "HSE06": -4.51}, {"member": "Cl", "note": "The added atoms lie on the surface, and break none of its back bonds.", "r²SCAN+rVV10": -2.45, "RPBE": -1.82, "rev-vdW-DF2": -2.16, "HSE06": -2.11}, {"member": "Br", "note": "The added atoms lie on the surface, and break none of its back bonds.", "r²SCAN+rVV10": -2.0, "RPBE": -1.35, "rev-vdW-DF2": -1.73, "HSE06": -1.64}, {"member": "I", "note": "The added atoms lie on the surface, and break none of its back bonds.", "r²SCAN+rVV10": -1.57, "RPBE": -0.94, "rev-vdW-DF2": -1.49, "HSE06": -1.27}], "agreement": {"margin": 0.03, "all methods": {"on_each_member's_sign": {"agree": 4, "disagree": 0}, "on_each_pair's_order": {"agree": 6, "disagree": 0}}, "RPBE against r²SCAN+rVV10": {"on_each_member's_sign": {"agree": 4, "disagree": 0}, "on_each_pair's_order": {"agree": 6, "disagree": 0}, "mean_difference": 0.642, "mean_absolute_difference_as_percent_of_the_mean_size": 23.8, "mean_absolute_difference_in_changes_between_members_as_percent_of_their_mean_size": 1.1}, "rev-vdW-DF2 against r²SCAN+rVV10": {"on_each_member's_sign": {"agree": 4, "disagree": 0}, "on_each_pair's_order": {"agree": 6, "disagree": 0}, "mean_difference": 0.255, "mean_absolute_difference_as_percent_of_the_mean_size": 9.5, "mean_absolute_difference_in_changes_between_members_as_percent_of_their_mean_size": 9.2}, "HSE06 against r²SCAN+rVV10": {"on_each_member's_sign": {"agree": 4, "disagree": 0}, "on_each_pair's_order": {"agree": 6, "disagree": 0}, "mean_difference": 0.315, "mean_absolute_difference_as_percent_of_the_mean_size": 11.7, "mean_absolute_difference_in_changes_between_members_as_percent_of_their_mean_size": 3.4}}}, {"quantity": "the rise of the vacuum level over the slab's inside, in eV", "methods_and_checks": ["r²SCAN+rVV10, on the lowest structures that a search on learned potentials and DFT's relaxations found. A mean or a change counts from the starting surface. RPBE, rev-vdW-DF2 and HSE06 are single points on the r²SCAN+rVV10 structures and lattice, and of those only rev-vdW-DF2 has dispersion. The cell keeps the untreated lattice, so a modified layer can be strained. Energies have no zero-point, thermal or spin–orbit terms, and none is a barrier. Against measurements, r²SCAN+rVV10 overbound atoms on metals by a mean 12% of their bonds (28% for halogens), where RPBE erred by 5%, and its shifts of levels were off by 38%. Both missed our marks. No binding energy was checked on a semiconductor."], "members": [{"member": "F", "r²SCAN+rVV10": 0.55, "RPBE": 0.66, "rev-vdW-DF2": 0.67, "HSE06": 0.55}, {"member": "Cl", "r²SCAN+rVV10": 0.45, "RPBE": 0.56, "rev-vdW-DF2": 0.52, "HSE06": 0.47}, {"member": "Br", "r²SCAN+rVV10": 0.4, "RPBE": 0.47, "rev-vdW-DF2": 0.4, "HSE06": 0.42}, {"member": "I", "r²SCAN+rVV10": -0.23, "RPBE": -0.22, "rev-vdW-DF2": -0.29, "HSE06": -0.17}], "agreement": {"margin": 0.03, "all methods": {"on_each_member's_sign": {"agree": 4, "disagree": 0}, "on_each_pair's_order": {"agree": 6, "disagree": 0}}, "RPBE against r²SCAN+rVV10": {"on_each_member's_sign": {"agree": 4, "disagree": 0}, "on_each_pair's_order": {"agree": 6, "disagree": 0}, "mean_difference": 0.075, "mean_absolute_difference_as_percent_of_the_mean_size": 18.4, "mean_absolute_difference_in_changes_between_members_as_percent_of_their_mean_size": 14.2}, "rev-vdW-DF2 against r²SCAN+rVV10": {"on_each_member's_sign": {"agree": 4, "disagree": 0}, "on_each_pair's_order": {"agree": 6, "disagree": 0}, "mean_difference": 0.0325, "mean_absolute_difference_as_percent_of_the_mean_size": 15.3, "mean_absolute_difference_in_changes_between_members_as_percent_of_their_mean_size": 25.5}, "HSE06 against r²SCAN+rVV10": {"on_each_member's_sign": {"agree": 4, "disagree": 0}, "on_each_pair's_order": {"agree": 6, "disagree": 0}, "mean_difference": 0.025, "mean_absolute_difference_as_percent_of_the_mean_size": 6.1, "mean_absolute_difference_in_changes_between_members_as_percent_of_their_mean_size": 7.5}}}, {"quantity": "the energy to take off SiX(g), in eV", "methods_and_checks": ["r²SCAN+rVV10. Each value is one local removal from the lowest structure that a search found, with ligands from within 5 Å. What stays behind was only relaxed, so a value is an upper bound, and can jump by several eV between members with the atom that was within reach and how well its hole heals. All the methods share those structures, so their agreement doesn't make such a jump a trend in etching. None has been checked against a measurement. RPBE, rev-vdW-DF2 and HSE06 are single points on the r²SCAN+rVV10 structures and lattice, and of those only rev-vdW-DF2 has dispersion. The cell keeps the untreated lattice, so a modified layer can be strained. Energies have no zero-point, thermal or spin–orbit terms, and none is a barrier."], "members": [{"member": "F", "note": "Bonds cut: 3 C–Si and 1 Si–F. It had none of its 1 ligand, and took 1 from other atoms.", "r²SCAN+rVV10": 5.56, "RPBE": 3.73, "rev-vdW-DF2": 4.44, "HSE06": 4.92}, {"member": "Cl", "note": "Bonds cut: 3 C–Si and 1 Si–Cl. It had none of its 1 ligand, and took 1 from other atoms.", "r²SCAN+rVV10": 5.18, "RPBE": 3.27, "rev-vdW-DF2": 4.16, "HSE06": 4.5}, {"member": "Br", "note": "Bonds cut: 3 C–Si and 1 Si–Br. It had none of its 1 ligand, and took 1 from other atoms.", "r²SCAN+rVV10": 5.07, "RPBE": 3.14, "rev-vdW-DF2": 4.07, "HSE06": 4.37}, {"member": "I", "note": "Bonds cut: 1 C–I and 3 C–Si. It had none of its 1 ligand, and took 1 from other atoms.", "r²SCAN+rVV10": 5.62, "RPBE": 3.79, "rev-vdW-DF2": 5.06, "HSE06": 5.16}], "agreement": {"margin": 0.03, "all methods": {"on_each_member's_sign": {"agree": 4, "disagree": 0}, "on_each_pair's_order": {"agree": 6, "disagree": 0}}, "RPBE against r²SCAN+rVV10": {"on_each_member's_sign": {"agree": 4, "disagree": 0}, "on_each_pair's_order": {"agree": 6, "disagree": 0}, "mean_difference": -1.88, "mean_absolute_difference_as_percent_of_the_mean_size": 35.0, "mean_absolute_difference_in_changes_between_members_as_percent_of_their_mean_size": 18.7}, "rev-vdW-DF2 against r²SCAN+rVV10": {"on_each_member's_sign": {"agree": 4, "disagree": 0}, "on_each_pair's_order": {"agree": 6, "disagree": 0}, "mean_difference": -0.925, "mean_absolute_difference_as_percent_of_the_mean_size": 17.3, "mean_absolute_difference_in_changes_between_members_as_percent_of_their_mean_size": 83.7}, "HSE06 against r²SCAN+rVV10": {"on_each_member's_sign": {"agree": 4, "disagree": 0}, "on_each_pair's_order": {"agree": 6, "disagree": 0}, "mean_difference": -0.62, "mean_absolute_difference_as_percent_of_the_mean_size": 11.6, "mean_absolute_difference_in_changes_between_members_as_percent_of_their_mean_size": 37.4}}}]}